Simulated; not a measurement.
{"property": "core-level binding energies and their shifts (XPS)", "surface": "bare Ir(111)", "species": "SO2 (sulfur dioxide), adsorbed whole. Its S is bonded to 2 Ir of the surface; 1 of its O is bonded to 1 Ir of the surface.", "structure_from": "r²SCAN+rVV10 in our DFT code relaxed it, after a search with a learned potential. It's the lowest structure found in which the adsorbate stays whole, and its reactions, which may lead lower, weren't searched for. In that functional it lies at -2.07 eV from the clean slab and the free adsorbate.", "series": ["Core levels after adsorption of SO2 on the close-packed faces of bare metals, changing the metal"], "slab": "The slab was cut from the bulk crystal, with 4 atomic layers. The lowest 2 are held at the bulk's places. Here its cell has 64 Ir, 2 O and S in all, on 1.02 nm², which makes 0.98 of the added species per nm².", "definition": "A binding energy is the energy that takes one electron out of that atom's core shell, with the other electrons relaxed and the nuclei held, as in the main line of an X-ray photoelectron spectrum (XPS). It counts from the Fermi level. For a shift from a gas, the clean face's work function is added. A shift is this line less the other, so that a positive one is a higher binding energy. Its initial-state part is the change in the depth of the shell's Kohn–Sham level without a hole, and its final-state part is the rest, which is negative where the hole is better screened. Satellites, multiplets and vibrations are left out.", "method": "Plane-wave PAW DFT in VASP 6.6.1, in r²SCAN, RPBE and PBEsol, all on that one structure, with a cutoff of 450 eV, real-space projectors, Gaussian smearing of 0.15 eV, a shifted 3×3 mesh, and the Coulomb kernel cut off across the vacuum. The PAW files are Ir, O and S_GW. Each energy is the difference of two self-consistent total energies, with and without the hole (ΔSCF). The hole is spherical and has no spin, and the rest of the core is frozen. The runs have no spin. The electron goes to the Fermi level. Our own classical correction, for a charge and its mirror image with the calculated dipole, takes out the repulsion of the hole's periodic images. Charges are Bader's, from critic2, and count the hole's own. They're only a rough guide to a shift, since a hole makes its atom's basin swell, and the border between two atoms of one element moves easily. So a species' gain of Bader electrons overstates what the hole draws from the slab, most of all where its atom is bonded to the surface. A bond here is a distance within about 0.4 Å of the sum of two covalent radii.", "scale": "The calculation gives only differences, so each functional is made to match one measured line of each element, which no shift depends on: S 2p3/2 at 170.2 eV in H2S gas (as given by Jolly, 1980); O 1s at 539.9 eV in H2O gas (as given by Ozaki et al., 2016); Ir 4f7/2 at 60.8 eV from the Fermi level in iridium (as given by the X-Ray Data Booklet).", "known_errors": "Our lab check was on faces of metals, clean and with atoms or small molecules. r²SCAN missed 19 measured shifts of the substrate's own top atoms by 0.07 eV on average, or 20% of their mean size (RPBE by 0.06 eV and PBEsol by 0.06 eV), and by 0.1 at most, and had the right sign in 15 of the 15 of 0.2 eV or more. It missed 34 binding energies by 0.20 eV on average, or 0.05% (RPBE by 0.26 eV and PBEsol by 0.27 eV), and by 0.7 at most. In a change of those from one species or surface to another it missed by 0.29 eV, or 23% of the changes' mean size. That met our own marks. On the molecules by which we chose the PAW files, r²SCAN's shifts differed on average from those of all-electron PySCF, whose whole core relaxes, by 0.29 eV for S (6%; 6 molecules; 0.05 eV in the final-state part alone) and 0.03 eV for O (2%; 8 molecules; 0.05 eV in the final-state part alone). No all-electron calculation has tested the frozen core of Ir. In tests on Al, Cu or Ru, a line moved by 0.02 eV on average and 0.07 at most with the holes twice as far apart, at the same coverage (6 holes, in PBEsol); by 0.01 eV on average and 0.02 at most with a finer k-mesh (6 holes, in PBEsol); by 0.04 eV on average and 0.14 at most with a cutoff of 600 eV and exact projectors (6 holes, in r²SCAN). At the top of a tall species the holes' distance moved one by 0.11 eV. No thicker slab of a metal was tested. No shift of a surface species from a free molecule was checked against measurements, and such a one also has the error of the face's vacuum level. The lines are for this coverage, and include the field of the species in the other cells. In three PBEsol tests outside metals, a quarter of the coverage moved a line by 0.14 to 0.37 eV, or 14 to 27% of the species' change to the vacuum level. A line also depends on its structure: bonds 0.02 Å shorter moved one molecule's Hf 4f by 0.22 eV.", "substrate": {"about": "Its own lines are of a hole in a supercell of 64 atoms of the bulk crystal, at the slab's calculated lattice. The scales' crystals have lattices of their own, so even a pure metal's line can differ a little from the one that sets its scale.", "binding_energy_eV": {"Ir 4f7/2": {"r²SCAN": 60.81, "RPBE": 60.81, "PBEsol": 60.81}}, "clean_face's_work_function_eV": {"r²SCAN": 5.56, "RPBE": 5.35, "PBEsol": 5.64}, "work_function_with_the_species_in_r²SCAN_eV": 6.12}, "lines": [{"line": "S 2p3/2", "atom": "S1", "which_is": "S in SO2, bonded to 2 O, and to 2 Ir of the surface", "atoms_like_it_with_itself": 1, "bond_lengths_ang": {"O": [1.44, 1.54], "surface Ir": [2.27, 2.27]}, "height_over_the_clean_face's_outermost_heavy_atom_ang": 1.9, "binding_energy_eV": {"r²SCAN": 165.16, "RPBE": 165.1, "PBEsol": 165.1}, "shifts": [{"from": "free SO2's S bonded to 2 O", "eV": {"r²SCAN": -4.03, "RPBE": -3.98, "PBEsol": -3.79}, "initial-state_part_in_r²SCAN_eV": 0.3, "final-state_part_in_r²SCAN_eV": -4.33}], "in_r²SCAN": {"bader_charge_without_and_with_the_hole_e": [1.91, 1.34], "species'_gain_of_bader_electrons_with_the_hole": 0.99, "correction_for_the_hole's_images_already_included_eV": 0.0}}, {"line": "O 1s", "atom": "O2", "which_is": "O in SO2, bonded to S, and to Ir of the surface", "atoms_like_it_with_itself": 1, "bond_lengths_ang": {"S": [1.54], "surface Ir": [2.14]}, "height_over_the_clean_face's_outermost_heavy_atom_ang": 2.1, "binding_energy_eV": {"r²SCAN": 530.23, "RPBE": 530.29, "PBEsol": 530.44}, "shifts": [{"from": "free SO2's O bonded to S", "eV": {"r²SCAN": -4.07, "RPBE": -4.1, "PBEsol": -3.85}, "initial-state_part_in_r²SCAN_eV": -0.13, "final-state_part_in_r²SCAN_eV": -3.94}], "in_r²SCAN": {"bader_charge_without_and_with_the_hole_e": [-1.13, -0.75], "species'_gain_of_bader_electrons_with_the_hole": 0.78, "correction_for_the_hole's_images_already_included_eV": -0.01}}, {"line": "O 1s", "atom": "O3", "which_is": "O in SO2, bonded to S", "atoms_like_it_with_itself": 1, "bond_lengths_ang": {"S": [1.44]}, "height_over_the_clean_face's_outermost_heavy_atom_ang": 3.1, "binding_energy_eV": {"r²SCAN": 529.97, "RPBE": 530.04, "PBEsol": 530.15}, "shifts": [{"from": "free SO2's O bonded to S", "eV": {"r²SCAN": -4.34, "RPBE": -4.35, "PBEsol": -4.15}, "initial-state_part_in_r²SCAN_eV": -0.83, "final-state_part_in_r²SCAN_eV": -3.51}], "in_r²SCAN": {"bader_charge_without_and_with_the_hole_e": [-1.2, -0.76], "species'_gain_of_bader_electrons_with_the_hole": 0.81, "correction_for_the_hole's_images_already_included_eV": -0.03}}, {"line": "Ir 4f7/2", "atom": "Ir4", "which_is": "surface Ir bonded to 9 Ir, and to O of the species", "atoms_like_it_with_itself": 1, "bond_lengths_ang": {"Ir": "2.64 to 2.80", "species O": [2.14]}, "height_over_the_clean_face's_outermost_heavy_atom_ang": 0.0, "binding_energy_eV": {"r²SCAN": 60.65, "RPBE": 60.65, "PBEsol": 60.66}, "shifts": [{"from": "the substrate's own line", "eV": {"r²SCAN": -0.16, "RPBE": -0.16, "PBEsol": -0.15}, "initial-state_part_in_r²SCAN_eV": -0.2, "final-state_part_in_r²SCAN_eV": 0.04}], "in_r²SCAN": {"bader_charge_without_and_with_the_hole_e": [0.18, 0.01], "correction_for_the_hole's_images_already_included_eV": 0.0}}, {"line": "Ir 4f7/2", "atom": "Ir5", "which_is": "surface Ir bonded to 9 Ir, and to S of the species", "atoms_like_it_with_itself": 2, "bond_lengths_ang": {"Ir": "2.68 to 2.80", "species S": [2.27]}, "height_over_the_clean_face's_outermost_heavy_atom_ang": 0.1, "binding_energy_eV": {"r²SCAN": 60.55, "RPBE": 60.54, "PBEsol": 60.54}, "shifts": [{"from": "the substrate's own line", "eV": {"r²SCAN": -0.26, "RPBE": -0.27, "PBEsol": -0.27}, "initial-state_part_in_r²SCAN_eV": -0.41, "final-state_part_in_r²SCAN_eV": 0.15}], "in_r²SCAN": {"bader_charge_without_and_with_the_hole_e": [-0.02, -0.17], "correction_for_the_hole's_images_already_included_eV": 0.0}}], "agreement_of_the_functionals": {"shifts_whose_sign_they_agree_on": 5, "shifts_whose_sign_they_disagree_on": 0, "their_mean_span": "0.14 eV, or 5% of the shifts' mean size"}, "clean_face's_top_atoms'_binding_energies_in_r²SCAN_eV": ["Ir bonded to 9 Ir, 0.0 Å deep: 60.34", "Ir bonded to 12 Ir, 2.2 Å deep: 60.96"], "structure": {"about": "In Å, with z along the outward normal. The atoms with lines are numbered, and the rest of the species and the slab's nearest atoms follow.", "cell_ang": [[10.844, 0.0, 0.0], [-5.422, 9.391, 0.0], [0.0, 0.0, 20.0]], "atoms": ["S1 0.00 0.00 0.00", "O2 0.00 -1.51 0.25", "O3 0.00 0.77 1.22", "Ir4 0.01 -2.07 -1.81", "Ir5 1.39 0.37 -1.76", "Ir -1.38 0.37 -1.75", "Ir 0.00 -3.55 -4.00", "Ir -1.36 -4.37 -1.87", "Ir 1.36 -4.37 -1.86", "Ir 4.07 0.34 -1.86", "Ir 2.72 2.69 -1.86", "Ir -1.35 -1.21 -4.02", "Ir 1.35 -1.21 -4.02", "Ir 2.70 1.12 -4.03", "Ir 2.74 -2.02 -1.86", "Ir -2.74 -2.02 -1.86", "Ir 0.00 1.12 -4.03", "Ir 0.00 2.75 -1.86"]}, "run_times": ["the ground state of a slab in VASP, in PBEsol and then RPBE and then r²SCAN (67 atoms): 1,605 s on 16 vCPUs (AMD EPYC).", "a core hole of a slab in VASP, in PBEsol and then RPBE and then r²SCAN, 5 runs (67 atoms): 1,276 to 2,193 s each on 16 vCPUs (AMD EPYC, Intel Xeon)."]}